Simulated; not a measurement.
{"series": "Y through openings in monolayer 1H-MoSe₂", "what_changes": "the opening", "about": "These values are gathered from the members' own records, and the series may have further members that aren't given here. A pair of members is compared in the methods that have both. The methods disagree on it if two put it in opposite orders, each by more than any stated margin, and it's otherwise too close to tell if one is within that margin. Signs are counted likewise. A percentage is null where the mean size is within the margin. Agreement between methods doesn't show that they're right.", "quantities": [{"quantity": "the barrier for one neutral atom to pass through, from where it lands on the upper face (0 where it falls into the opening; a low one can hide a deep trap, as it leaves out the energy to get away), in eV", "methods_and_checks": ["Plane-wave PAW DFT in our DFT code, on a neutral, free-standing sheet. r²SCAN+rVV10 (in TaS₂ and NbS₂, rev-vdW-DF2) relaxed the minima and paths, which the learned potential PET-MAD-S 1.6 proposed, and the other functionals are single points at its structures. The barriers are unchecked, as we found no measured one for a metal's passage through a known opening. Against related measurements, mostly on supported sheets or bulk crystals, r²SCAN+rVV10 missed two of our marks. Taking a top under the free atom's energy plus 0.3 eV as passable, it gave 4 of 5 reported outcomes (3 of them inferred with DFT's help), but not the only one that was blocked, Au at bilayer silica. For K on graphene it gave a binding 46% (0.46 eV) stronger, and a height just over 7% lower, than those on graphite, against marks of 25% and 7%. It met our marks on 6 bond lengths in graphene's holes (1.2% off on average; 4 are EXAFS fits of N-doped carbon powders) and on adatoms' sites and magnetism (5 of 6 right, but not Co's site). The search can miss a lower path or minimum. A second one, with other random starts and twice the effort, moved 5 of 58 random cases' barriers by over 0.1 eV: one down by 0.4 eV (53%), and four up by 8 to 14%. Another learned potential led DFT to a barrier over 0.1 eV lower in 2 of 27 (by 4 to 5%), and to such a deeper minimum in 1 of 28 (by 7% of its binding). Cells about twice as large moved 10 barriers by 0.05 eV on average (1.5% of their mean, but 45% of the smallest), and their binding energies by up to 7%, though the cases that depend most on the k-mesh weren't among them. In 4 cases VASP, on the same structures, differed by up to 0.02 eV in the barrier (at most 8%) and up to 0.13 eV in the binding energy (29% of that one)."], "members": [{"member": "O in place of one Se of the upper face", "note": "On the way from below the atom meets a trap, out of which it has to climb about 2.5 eV in r²SCAN+rVV10, more than the barrier from that side. In r²SCAN+rVV10 the cell's moment is 3 μB at the upper landing and 1 at the top, so the barrier assumes that the spin changes freely on the way.", "r²SCAN+rVV10": 2.53, "HSE06+rVV10": 2.54, "rev-vdW-DF2": 2.55, "RPBE": 2.15}, {"member": "no defect", "note": "In r²SCAN+rVV10 the cell's moment is 3 μB at the upper landing and 1 at the top, so the barrier assumes that the spin changes freely on the way.", "r²SCAN+rVV10": 1.8, "HSE06+rVV10": 1.16, "rev-vdW-DF2": 1.87, "RPBE": 2.12}, {"member": "one Mo vacancy", "note": "A trap lies on the path, out of which the atom has to climb about 4.1 eV in r²SCAN+rVV10, more than the barrier from above. A negative barrier means that those single points put the top's structure under the landing's, so that they show no barrier at that structure. In r²SCAN+rVV10 the opening holds the atom 8.2 eV more tightly than the perfect sheet does, so getting away costs more than passing.", "r²SCAN+rVV10": 0.14, "HSE06+rVV10": -0.02, "rev-vdW-DF2": 0.19, "RPBE": 0.18}, {"member": "one Se vacancy in the upper face", "r²SCAN+rVV10": 4.98, "HSE06+rVV10": 4.63, "rev-vdW-DF2": 4.84, "RPBE": 4.97}, {"member": "two Se vacancies, one in each face and as close as they can be", "note": "In r²SCAN+rVV10 the opening holds the atom 3.0 eV more tightly than the perfect sheet does, so getting away costs more than passing.", "r²SCAN+rVV10": 2.58, "HSE06+rVV10": 1.92, "rev-vdW-DF2": 2.77, "RPBE": 2.96}, {"member": "a vacancy of one Mo and three of its Se neighbours (cut from the upper face)", "note": "In r²SCAN+rVV10 the cell's moment is 1 μB at the upper landing and 3 at the top, so the barrier assumes that the spin changes freely on the way. In r²SCAN+rVV10 the opening holds the atom 4.7 eV more tightly than the perfect sheet does, so getting away costs more than passing.", "r²SCAN+rVV10": 0.67, "HSE06+rVV10": 0.63, "rev-vdW-DF2": 0.7, "RPBE": 0.62}, {"member": "two neighbouring empty Se columns", "note": "A trap lies on the path, out of which the atom has to climb about 0.9 eV in r²SCAN+rVV10, more than the barrier from above. The highest hop stays outside the sheet, on one face, so the crossing itself is easier than the barrier. In r²SCAN+rVV10 the opening holds the atom 4.1 eV more tightly than the perfect sheet does, so getting away costs more than passing.", "r²SCAN+rVV10": 0.74, "HSE06+rVV10": 0.73, "rev-vdW-DF2": 0.64, "RPBE": 0.64}, {"member": "a vacancy of one Mo and all its six Se neighbours", "note": "A negative barrier means that those single points put the top's structure under the landing's, so that they show no barrier at that structure. In r²SCAN+rVV10 the opening holds the atom 5.8 eV more tightly than the perfect sheet does, so getting away costs more than passing. ", "r²SCAN+rVV10": 0.02, "HSE06+rVV10": -0.05, "rev-vdW-DF2": -0.02, "RPBE": -0.01}], "agreement": {"margin": 0.1, "all methods": {"on_each_member's_sign": {"agree": 6, "disagree": 0, "too_close_to_tell": 2}, "on_each_pair's_order": {"agree": 24, "disagree": 1, "too_close_to_tell": 3}}, "HSE06+rVV10 against r²SCAN+rVV10": {"on_each_member's_sign": {"agree": 6, "disagree": 0, "too_close_to_tell": 2}, "on_each_pair's_order": {"agree": 25, "disagree": 0, "too_close_to_tell": 3}, "mean_difference": -0.24, "mean_absolute_difference_as_percent_of_the_mean_size": 14.4, "mean_absolute_difference_in_changes_between_members_as_percent_of_their_mean_size": 16.5}, "rev-vdW-DF2 against r²SCAN+rVV10": {"on_each_member's_sign": {"agree": 7, "disagree": 0, "too_close_to_tell": 1}, "on_each_pair's_order": {"agree": 26, "disagree": 0, "too_close_to_tell": 2}, "mean_difference": 0.01, "mean_absolute_difference_as_percent_of_the_mean_size": 4.8, "mean_absolute_difference_in_changes_between_members_as_percent_of_their_mean_size": 6.4}, "RPBE against r²SCAN+rVV10": {"on_each_member's_sign": {"agree": 7, "disagree": 0, "too_close_to_tell": 1}, "on_each_pair's_order": {"agree": 25, "disagree": 0, "too_close_to_tell": 3}, "mean_difference": 0.0212, "mean_absolute_difference_as_percent_of_the_mean_size": 9.7, "mean_absolute_difference_in_changes_between_members_as_percent_of_their_mean_size": 14.4}}}, {"quantity": "the atom's binding energy in the deepest minimum that was found at the opening with the sheet's atoms in their places, from the free atom (positive where it binds), in eV", "methods_and_checks": ["Plane-wave PAW DFT in our DFT code, on a neutral, free-standing sheet. r²SCAN+rVV10 (in TaS₂ and NbS₂, rev-vdW-DF2) relaxed the minima and paths, which the learned potential PET-MAD-S 1.6 proposed, and the other functionals are single points at its structures. The barriers are unchecked, as we found no measured one for a metal's passage through a known opening. Against related measurements, mostly on supported sheets or bulk crystals, r²SCAN+rVV10 missed two of our marks. Taking a top under the free atom's energy plus 0.3 eV as passable, it gave 4 of 5 reported outcomes (3 of them inferred with DFT's help), but not the only one that was blocked, Au at bilayer silica. For K on graphene it gave a binding 46% (0.46 eV) stronger, and a height just over 7% lower, than those on graphite, against marks of 25% and 7%. It met our marks on 6 bond lengths in graphene's holes (1.2% off on average; 4 are EXAFS fits of N-doped carbon powders) and on adatoms' sites and magnetism (5 of 6 right, but not Co's site). The search can miss a lower path or minimum. A second one, with other random starts and twice the effort, moved 5 of 58 random cases' barriers by over 0.1 eV: one down by 0.4 eV (53%), and four up by 8 to 14%. Another learned potential led DFT to a barrier over 0.1 eV lower in 2 of 27 (by 4 to 5%), and to such a deeper minimum in 1 of 28 (by 7% of its binding). Cells about twice as large moved 10 barriers by 0.05 eV on average (1.5% of their mean, but 45% of the smallest), and their binding energies by up to 7%, though the cases that depend most on the k-mesh weren't among them. In 4 cases VASP, on the same structures, differed by up to 0.02 eV in the barrier (at most 8%) and up to 0.13 eV in the binding energy (29% of that one)."], "members": [{"member": "O in place of one Se of the upper face", "r²SCAN+rVV10": 3.66, "HSE06+rVV10": 3.9, "rev-vdW-DF2": 3.33, "RPBE": 2.5}, {"member": "no defect", "r²SCAN+rVV10": 2.16, "HSE06+rVV10": 2.08, "rev-vdW-DF2": 2.04, "RPBE": 1.4}, {"member": "one Mo vacancy", "r²SCAN+rVV10": 10.31, "HSE06+rVV10": 10.93, "rev-vdW-DF2": 9.66, "RPBE": 8.8}, {"member": "one Se vacancy in the upper face", "r²SCAN+rVV10": 5.86, "HSE06+rVV10": 6.17, "rev-vdW-DF2": 5.51, "RPBE": 4.73}, {"member": "two Se vacancies, one in each face and as close as they can be", "r²SCAN+rVV10": 5.15, "HSE06+rVV10": 5.46, "rev-vdW-DF2": 4.83, "RPBE": 4.06}, {"member": "a vacancy of one Mo and three of its Se neighbours (cut from the upper face)", "r²SCAN+rVV10": 6.81, "HSE06+rVV10": 6.96, "rev-vdW-DF2": 6.65, "RPBE": 5.97}, {"member": "two neighbouring empty Se columns", "r²SCAN+rVV10": 6.3, "HSE06+rVV10": 6.52, "rev-vdW-DF2": 5.93, "RPBE": 5.09}, {"member": "a vacancy of one Mo and all its six Se neighbours", "r²SCAN+rVV10": 7.92, "HSE06+rVV10": 7.88, "rev-vdW-DF2": 7.85, "RPBE": 7.3}], "agreement": {"margin": 0.1, "all methods": {"on_each_member's_sign": {"agree": 8, "disagree": 0}, "on_each_pair's_order": {"agree": 28, "disagree": 0}}, "HSE06+rVV10 against r²SCAN+rVV10": {"on_each_member's_sign": {"agree": 8, "disagree": 0}, "on_each_pair's_order": {"agree": 28, "disagree": 0}, "mean_difference": 0.216, "mean_absolute_difference_as_percent_of_the_mean_size": 4.1, "mean_absolute_difference_in_changes_between_members_as_percent_of_their_mean_size": 8.5}, "rev-vdW-DF2 against r²SCAN+rVV10": {"on_each_member's_sign": {"agree": 8, "disagree": 0}, "on_each_pair's_order": {"agree": 28, "disagree": 0}, "mean_difference": -0.296, "mean_absolute_difference_as_percent_of_the_mean_size": 4.9, "mean_absolute_difference_in_changes_between_members_as_percent_of_their_mean_size": 7.0}, "RPBE against r²SCAN+rVV10": {"on_each_member's_sign": {"agree": 8, "disagree": 0}, "on_each_pair's_order": {"agree": 28, "disagree": 0}, "mean_difference": -1.04, "mean_absolute_difference_as_percent_of_the_mean_size": 17.3, "mean_absolute_difference_in_changes_between_members_as_percent_of_their_mean_size": 11.3}}}]}